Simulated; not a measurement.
{"material": "amorphous Si₇₆Al₂₄ oxide", "family": "silicate glasses and oxynitrides", "design": {"base": "Si", "second": "Al", "second_percent": 24, "third": null, "third_percent": 0, "fourth": null, "fourth_percent": 0, "nitrogen": 0}, "nominal_atomic_percent": {"Al": 8.33, "O": 65.28, "Si": 26.39}, "method": "One cell of this glass, which learned potentials quenched from the melt and DFT then relaxed. One cell's values scatter about the glass's. Springs kept the hot anions from pairing. So fast a quench leaves more disorder than a real glass has, and the composition may really crystallise or unmix. VASP then calculated the cells in r²SCAN+rVV10 at one k-point, without spin. A cell counts as relaxed if no force is over 0.15 eV/Å. A learned potential proposes how the ions follow a strain or a field, and directions in which it slides are pinned. That can leave one cell's modulus a fifth too high. The moduli are Voigt's averages, an upper bound. Neighbours are counted within 1.32 times the cation's usual distance to its three nearest anions, and their means are over the cations. The mean bond length averages each kind of bond's median. The formation energy is from the elements' crystals and molecules, whose runs had their own cutoff and k-meshes, with no correction. The electrons' responses are plain r²SCAN's. The spectrum is of independent electrons on a finer mesh, with the empty bands raised by HSE06's shift. Tauc's line is fitted where α is 30,000 to 200,000 per cm, and no gap is given where it ends well below the cells' lowest transitions. The index is at 633 nm, from ε∞ in a finite field, with that spectrum's dispersion.", "check_against_measurements": {"summary": "Against measurements on dense films and bulk glasses of oxides and oxynitrides, this method's mean error, and its root-mean-square error in a change, were: density 1% low and 5% (45 cases); Young's modulus 18% low and 21% (29 cases); index 1% high and 3% (34 cases); dielectric constant κ 3% low and 37% (76 cases); Tauc gap 13% low and 23% (31 cases, and 1 with no value). Over amorphous materials of all sorts, they were 1% high and 2% for 50 bond lengths, and 1% high and 13% for 53 coordination numbers. No formation energy or thermal conductivity was compared.", "properties": {"density": {"bar": "met", "least_change_taken_as_resolved": "12%"}, "Young's modulus": {"bar": "missed, with an error in a change of 21% (23% among films), against a bar of 11% and 64% for predicting no change", "least_change_taken_as_resolved": "26%"}, "refractive index": {"bar": "missed, with an error in a change of 4.1% among films, against a bar of 3.5% and 19% for predicting no change", "least_change_taken_as_resolved": "7%"}, "dielectric constant κ": {"bar": "missed, with an error in a change of 37% (45% among films), against a bar of 15% and 90% for predicting no change", "least_change_taken_as_resolved": "57%"}, "Tauc gap": {"bar": "missed, with an error in a change of 23%, against a bar of 9% and 39% for predicting no change", "least_change_taken_as_resolved": "26%"}, "mean bond length": {"bar": "missed, with an error in a change of 2.7% among films, against a bar of 2% and 22% for predicting no change", "least_change_taken_as_resolved": "4%"}, "mean coordination number": {"bar": "missed, with an error in a change of 13% (15% among films), against a bar of 10% and 69% for predicting no change", "least_change_taken_as_resolved": "17%"}}}, "atoms_in_the_cell": {"Al": 8, "O": 64, "Si": 26}, "density_g_per_cm3": 2.242, "youngs_modulus_gpa": 64.098, "mean_coordination": 3.971, "mean_bond_length_angstrom": 1.638, "formation_energy_ev_per_atom": -3.0, "static_dielectric_constant": 4.404, "refractive_index": 1.474, "tauc_gap_ev": 7.069, "bulk_modulus_gpa": 40.469, "shear_modulus_gpa": 25.929, "electronic_dielectric_constant": 2.149, "hse06_gap_between_levels_at_gamma_ev": 6.216, "failures": [], "structure_from_the_learned_potential": {"cubic_cell_side_angstrom": 11.359, "positions_angstrom": {"Al": [[3.377, 3.73, 0.079], [11.02, 8.155, 0.404], [2.182, 8.737, 1.123], [4.405, 2.486, 4.21], [11.254, 4.085, 4.407], [8.723, 7.47, 3.663], [6.927, 6.121, 9.673], [3.363, 0.469, 6.431]], "O": [[7.754, 10.577, 4.668], [9.889, 11.271, 8.875], [6.395, 9.408, 6.709], [4.894, 3.418, 0.76], [10.08, 6.869, 1.04], [5.753, 2.672, 3.196], [8.261, 2.052, 8.704], [4.509, 7.698, 7.492], [3.429, 7.762, 1.748], [5.316, 9.596, 4.363], [5.377, 9.624, 9.117], [0.503, 8.756, 1.957], [7.671, 7.453, 8.856], [2.534, 0.537, 9.451], [9.441, 0.5, 3.063], [3.962, 10.36, 7.078], [10.27, 9.354, 10.808], [6.07, 3.136, 7.718], [1.009, 4.702, 3.317], [7.752, 6.139, 0.025], [7.231, 4.082, 1.559], [2.723, 6.741, 9.109], [1.328, 7.548, 11.282], [1.784, 0.241, 5.753], [0.156, 2.646, 10.322], [0.694, 0.509, 3.308], [10.57, 2.579, 4.094], [7.95, 6.343, 2.651], [7.578, 4.584, 9.269], [8.538, 3.935, 6.932], [9.43, 9.234, 3.044], [0.526, 0.317, 11.228], [2.836, 2.784, 3.577], [9.995, 8.777, 8.226], [6.656, 1.48, 1.077], [2.459, 10.032, 0.05], [7.457, 11.16, 9.76], [5.103, 0.921, 9.548], [10.868, 4.735, 5.888], [5.566, 6.253, 1.428], [5.629, 10.567, 0.139], [9.933, 4.514, 11.077], [10.889, 2.069, 1.539], [3.39, 3.03, 9.872], [0.449, 9.583, 4.467], [4.34, 0.745, 4.901], [5.238, 6.249, 9.617], [3.715, 1.991, 7.549], [0.83, 10.001, 9.223], [10.655, 4.286, 8.463], [3.459, 5.221, 2.66], [9.355, 1.256, 10.988], [1.015, 5.119, 10.258], [9.524, 6.39, 7.283], [2.077, 3.51, 1.167], [10.463, 7.272, 3.929], [7.505, 8.015, 4.74], [7.393, 10.491, 2.064], [2.824, 10.327, 3.664], [4.916, 0.017, 2.461], [4.551, 3.486, 5.581], [3.253, 5.671, 0.11], [4.07, 4.947, 7.669], [9.931, 6.76, 9.861]], "Si": [[10.759, 1.438, 3.012], [9.223, 7.393, 8.5], [6.167, 11.345, 1.434], [5.022, 9.256, 7.577], [8.715, 0.784, 9.574], [4.626, 3.517, 7.133], [1.435, 10.899, 4.36], [6.748, 9.357, 5.144], [11.103, 4.151, 9.988], [6.099, 2.906, 1.663], [11.015, 8.68, 3.407], [9.892, 4.821, 7.13], [9.427, 6.027, 11.218], [5.883, 10.903, 9.944], [8.491, 10.615, 3.229], [4.373, 10.792, 3.848], [10.567, 9.858, 9.29], [3.963, 6.272, 1.568], [7.604, 3.428, 8.17], [7.067, 5.676, 1.535], [1.625, 10.891, 10.337], [2.043, 6.307, 10.483], [2.312, 4.006, 2.682], [10.9, 1.578, 0.011], [4.179, 6.406, 8.432], [3.69, 1.619, 9.223]]}}, "structure_relaxed_by_dft": {"cubic_cell_side_angstrom": 11.342, "positions_angstrom": {"Al": [[3.382, 3.734, 0.061], [10.997, 8.15, 0.402], [2.174, 8.723, 1.133], [4.386, 2.477, 4.193], [11.252, 4.087, 4.404], [8.713, 7.454, 3.666], [6.913, 6.129, 9.661], [3.36, 0.474, 6.423]], "O": [[7.74, 10.57, 4.668], [9.884, 11.268, 8.852], [6.387, 9.408, 6.711], [4.893, 3.404, 0.742], [10.067, 6.863, 1.045], [5.739, 2.669, 3.187], [8.238, 2.059, 8.709], [4.497, 7.687, 7.47], [3.411, 7.743, 1.766], [5.309, 9.582, 4.363], [5.352, 9.602, 9.11], [0.5, 8.749, 1.957], [7.658, 7.458, 8.844], [2.535, 0.545, 9.451], [9.42, 0.511, 3.057], [3.949, 10.346, 7.063], [10.255, 9.354, 10.788], [6.059, 3.138, 7.684], [0.999, 4.69, 3.285], [7.739, 6.131, 0.02], [7.228, 4.074, 1.548], [2.71, 6.739, 9.093], [1.322, 7.547, 11.267], [1.779, 0.252, 5.751], [0.155, 2.629, 10.304], [0.683, 0.501, 3.3], [10.562, 2.584, 4.104], [7.928, 6.347, 2.644], [7.559, 4.596, 9.241], [8.529, 3.928, 6.911], [9.42, 9.218, 3.057], [0.532, 0.308, 11.232], [2.816, 2.752, 3.551], [9.992, 8.766, 8.205], [6.655, 1.469, 1.074], [2.472, 10.011, 0.057], [7.452, 11.127, 9.737], [5.105, 0.919, 9.532], [10.893, 4.719, 5.898], [5.553, 6.235, 1.41], [5.622, 10.537, 0.141], [9.921, 4.504, 11.076], [10.875, 2.081, 1.544], [3.398, 3.043, 9.834], [0.449, 9.563, 4.476], [4.335, 0.747, 4.894], [5.223, 6.246, 9.605], [3.715, 1.981, 7.531], [0.842, 9.99, 9.208], [10.624, 4.273, 8.463], [3.462, 5.184, 2.647], [9.342, 1.239, 10.982], [1.015, 5.109, 10.242], [9.508, 6.378, 7.27], [2.076, 3.494, 1.138], [10.453, 7.244, 3.929], [7.503, 8.002, 4.749], [7.386, 10.46, 2.063], [2.815, 10.31, 3.658], [4.908, 0.016, 2.457], [4.503, 3.483, 5.561], [3.244, 5.667, 0.107], [4.05, 4.943, 7.653], [9.918, 6.752, 9.85]], "Si": [[10.74, 1.444, 3.014], [9.211, 7.386, 8.485], [6.163, 11.316, 1.433], [5.007, 9.244, 7.567], [8.702, 0.783, 9.561], [4.606, 3.513, 7.114], [1.427, 10.885, 4.36], [6.741, 9.346, 5.146], [11.087, 4.138, 9.984], [6.097, 2.896, 1.653], [11.005, 8.66, 3.413], [9.886, 4.811, 7.12], [9.413, 6.019, 11.208], [5.877, 10.878, 9.93], [8.481, 10.601, 3.23], [4.365, 10.776, 3.844], [10.559, 9.853, 9.268], [3.952, 6.256, 1.568], [7.589, 3.429, 8.153], [7.056, 5.669, 1.525], [1.631, 10.873, 10.333], [2.032, 6.303, 10.467], [2.302, 3.981, 2.657], [10.886, 1.57, 0.023], [4.165, 6.4, 8.415], [3.693, 1.619, 9.207]]}}, "run_times": ["melt and quench on the learned potential PET-MAD-S 1.6, 6 runs (98 atoms): 2,923 to 3,448 s each on 4 vCPUs (Intel Xeon).", "r²SCAN+rVV10 relaxation in VASP, 6 runs (98 atoms): 267 to 419 s each on 16 vCPUs (AMD EPYC, Intel Xeon).", "r²SCAN response to a field in VASP, 4 runs (98 atoms): 733 to 1,367 s each on 16 vCPUs (AMD EPYC, Intel Xeon).", "r²SCAN+rVV10 force constants in VASP, 4 runs (98 atoms): 367 to 685 s each on 16 vCPUs (AMD EPYC, Intel Xeon).", "r²SCAN+rVV10 elastic constants in VASP, 6 runs (98 atoms): 720 to 1,055 s each on 16 vCPUs (AMD EPYC, Intel Xeon).", "HSE06 levels in VASP, 4 runs (98 atoms): 103 to 165 s each on 16 vCPUs (AMD EPYC, Intel Xeon).", "r²SCAN optical spectrum in VASP, 4 runs (98 atoms): 388 to 696 s each on 16 vCPUs (AMD EPYC, Intel Xeon).", "r²SCAN response to a field in VASP (again, by damped steps, as the Born charges had missed their sum rule), 3 runs (98 atoms): 892 to 2,773 s each on 16 vCPUs (AMD EPYC, Intel Xeon)."]}